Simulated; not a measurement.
{"material": "amorphous La₂O₃", "defect": "P in place of La", "method": "These results are calculated by density functional theory, in the hybrid HSE06 unless a key names another functional. The film is modelled by 6 periodic cells, with no surface, which were chosen from 9 for a low energy and a wide gap. First the learned potential PET-MAD-S 1.6 quenched them from the melt at about 400 K/ps, with springs to keep hot anions from pairing. r²SCAN then aged each by keeping whichever of over 100 local disturbances lowered it, and r²SCAN+rVV10 relaxed it to zero stress. Plain r²SCAN then relaxed its atoms once more. Each site is a random La atom of a cell. The film only relaxes about the defect, and isn't melted or annealed with it, so an impurity that was there during growth may be bonded otherwise. Our plane-wave PAW DFT code relaxed each charge at fixed volume and spin, first in r²SCAN (500 eV) from distorted starts and from the neighbouring charges' structures, and then in HSE06 (450 eV) from the best of those, at Γ. Spin–orbit coupling and zero-point motion are left out. Charged cells have Kumagai and Oba's correction, and vertical levels that of Gake et al., both in our own code, with the film's dielectric constants from perturbation theory in r²SCAN, at Γ in one to three of its cells.", "known_error": "In our tests, mostly on vacancies, H and main-group guests in oxides and nitrides, a site's thermodynamic level in HSE06 moved by 0.05 eV in VASP at the same structures (root mean square), by 0.2 in a cell four times as large, and by 0.2 with 60% more starts, which moved a mean of six sites by 0.1. Most hardly moved, and a few by 1 eV or more. Those starts moved HSE06's vertical levels by 0.4 eV, and formation energies in both HSE06 and r²SCAN by 0.2, apart from two sites in Si₃N₄. Where we compared them, HSE06's gaps of such cells lay from about 1.5 eV under measured ones (SiO₂ and AlN) to about 1 over (Nb₂O₅), so whether a level near an edge is in a real film's gap isn't settled.", "check_against_measurements": "In HSE06, eleven vertical levels in amorphous oxides were 0.9 eV from measured absorption, photoemission and detrapping energies (root mean square), which misses our bar of 0.6, though an absorption also has the attraction that these leave out. The error in a change was 1.2 eV, against 2.1 for predicting none. HSE06's thermodynamic levels in two silicate glasses failed against redox potentials in melts: under 80% of pairs were in order, and changes were worse than predicting none. A melt compensates each charge and these cells don't, and the errors follow the defect's charge, by about 1 eV for each unit.", "definitions": "A level is the Fermi level at which two relaxed charges are equal in energy, whatever barrier lies between them. A vertical level keeps the atoms of its first charge, and has no attraction between electron and hole. Each method's edges are its own highest filled and lowest empty levels of the same cell with nothing added. They can be tail states, and they and the film's own traps can lie on the miscoordinated atoms that a fast quench leaves. U is the level at which a charge gains an electron less that at which it loses one. It is given only at sites where every carrier is on or beside the defect, and the spin on the P changes in both steps with no bond between anions made or broken, so its mean needn't be the difference of the mean levels. A carrier counts as spread if under about half of it lies in a sphere of 15 atoms' volume. So small a cell can't hold a shallow, hydrogen-like state. A state with no unpaired electron is spin-restricted. Each method has its own state of each charge, which is the lowest that it found, except that one with a spread carrier has to be 0.7 eV lower to count, and one with a carrier trapped elsewhere 0.5 eV. Charges that weren't tried can be lower, as the film itself can trap further carriers. A bond is any contact within 0.45 Å of the covalent radii's sum that no third atom bridges at over 80°. Formation energies have the Fermi level at the method's own valence edge, and exchange atoms with black P and double hcp La. They leave out what the glass itself gained, where undoing the defect shows a gain. If the P held all the change, its formal valence would be the charge plus 3. An atom's spin or share is that in its Voronoi cell.", "charges_tried": ["+2", "+1", "0", "−1"], "site": "6 of 6", "place_angstrom": [7.97, 1.79, 7.76], "bonds_of_the_La_that_was_there_in_r2scan": "O at 2.33, O at 2.35, O at 2.37, O at 2.42, O at 2.62, O at 2.91, O at 3.17, O at 3.18 Å", "the_host_cells_atoms_by_number_of_bonds_in_r2scan": {"La": {"5": 3, "6": 23, "7": 14, "8": 2}, "O": {"3": 3, "4": 44, "5": 16}}, "structure_before_relaxing_made_from_the_r2scan_host": {"lattice_angstrom": [[11.763, 0.133, 0.508], [0.148, 12.619, -0.641], [0.507, -0.644, 12.442]], "positions_angstrom": {"La1": [4.9, 6.65, 0.11], "La2": [3.25, 6.05, 3.95], "La3": [11.26, 0.66, 9.32], "La4": [10.27, 8.8, 2.62], "La5": [2.39, 3.33, 6.77], "La6": [8.41, 4.09, 10.87], "La7": [2.24, -0.14, 11.68], "La8": [8.56, 5.63, 2.0], "La9": [11.44, 1.19, 5.77], "La10": [11.15, 10.33, 11.17], "La11": [7.39, 9.09, 0.15], "La12": [10.57, 4.49, 8.13], "La13": [5.77, 4.69, 7.75], "La14": [5.37, 11.52, 13.13], "La15": [9.02, 0.75, 11.76], "La16": [5.88, 3.0, 1.33], "La17": [10.83, 2.67, 1.48], "La18": [8.22, 11.24, 5.18], "La19": [4.63, 0.29, 8.05], "La20": [3.09, 0.0, 4.68], "La21": [10.42, 10.08, 7.62], "La22": [5.29, 2.91, 4.64], "La23": [7.67, 7.21, 9.2], "La24": [2.41, 2.78, 2.23], "La25": [2.46, 9.59, 0.31], "La26": [1.73, 9.49, 4.25], "La27": [8.2, 12.56, 1.99], "La28": [4.46, 2.84, 10.71], "La29": [0.79, 7.15, 7.1], "La30": [11.17, 6.83, 11.3], "La31": [8.42, 7.64, 5.76], "La32": [1.03, 3.37, 10.28], "La33": [7.15, 10.84, 9.11], "La34": [8.69, 2.94, 4.54], "La35": [11.38, 5.59, 4.7], "La36": [5.13, 8.79, 6.54], "La37": [3.19, 6.36, 9.71], "La38": [1.31, 6.09, 0.81], "La39": [11.7, 11.97, 2.15], "La40": [2.54, 10.24, 7.99], "La41": [5.28, 9.07, 2.79], "O42": [1.47, 4.91, 2.9], "O43": [10.33, 1.34, 3.71], "O44": [7.55, 0.8, 4.77], "O45": [3.27, 7.17, 1.8], "O46": [4.41, 1.22, 3.04], "O47": [1.11, 7.24, 4.57], "O48": [9.79, 9.48, 5.41], "O49": [9.73, 9.42, 0.28], "O50": [0.74, 4.85, 6.16], "O51": [6.69, 0.79, 0.65], "O52": [1.86, 7.25, 11.5], "O53": [3.02, 7.94, 7.86], "O54": [6.02, 2.31, 9.01], "O55": [9.95, 2.95, 6.5], "O56": [3.56, 10.74, 2.41], "O57": [0.97, 1.09, 1.41], "O58": [6.95, 3.37, 6.25], "O59": [11.13, 8.57, 9.47], "O60": [6.77, 7.31, 1.73], "O61": [8.06, 9.31, 7.71], "O62": [3.36, 11.28, 6.01], "O63": [6.32, 3.8, 12.03], "O64": [1.75, 2.03, 4.67], "O65": [10.68, 6.77, 1.2], "O66": [4.11, 1.57, 6.24], "O67": [8.5, 3.43, 0.53], "O68": [10.13, 4.22, 3.13], "O69": [8.18, 4.81, 8.68], "O70": [12.67, 11.51, 9.62], "O71": [6.72, 9.39, 4.86], "O72": [3.74, 2.07, 0.28], "O73": [3.93, 10.87, 11.56], "O74": [0.88, 9.51, 6.49], "O75": [3.46, 4.86, 11.63], "O76": [0.66, 9.4, 2.09], "O77": [10.22, 12.44, 6.68], "O78": [3.91, 8.33, 4.59], "O79": [7.13, 3.88, 3.13], "O80": [4.99, 10.53, 8.24], "O81": [4.28, 4.15, 2.76], "O82": [9.38, 6.87, 3.82], "O83": [7.45, 9.13, 10.51], "O84": [1.0, 11.84, 3.81], "O85": [10.2, 6.61, 6.96], "O86": [9.74, 0.25, 0.97], "O87": [6.65, 10.83, 1.75], "O88": [8.63, 6.46, 11.32], "O89": [9.62, 11.54, 9.63], "O90": [4.85, 8.98, 0.29], "O91": [0.86, 3.81, 0.19], "O92": [3.5, 4.12, 8.79], "O93": [6.42, 6.92, 7.04], "O94": [0.72, 11.12, -0.45], "O95": [9.54, 11.03, 2.99], "O96": [9.22, 2.01, 9.71], "O97": [11.63, 1.48, 11.48], "O98": [3.16, 1.04, 9.76], "O99": [0.98, 5.73, 9.03], "O100": [10.74, 4.51, 10.67], "O101": [6.94, -0.33, 7.74], "O102": [5.66, 6.17, 9.94], "O103": [4.16, 4.63, 5.79], "O104": [12.28, 2.61, 8.56], "P105": [7.97, 1.79, 7.76]}}, "gap_in_hse06_ev": 4.62, "gap_in_r2scan_ev": 3.64, "levels": [{"charges": "+2/+1", "above_valence_edge_in_hse06_ev": 3.86, "below_conduction_edge_in_hse06_ev": 0.77, "above_valence_edge_in_r2scan_ev": 3.13, "notes_on_hse06": ["Here a carrier lies mainly on the film's atoms beyond the defect's first neighbours at charge +1, in a trap that the film has anyway or that the defect made."]}, {"charges": "+1/0", "above_valence_edge_in_hse06_ev": 2.69, "below_conduction_edge_in_hse06_ev": 1.94, "above_valence_edge_in_r2scan_ev": 1.95, "notes_on_hse06": ["Here a carrier lies mainly on the film's atoms beyond the defect's first neighbours at charge +1, in a trap that the film has anyway or that the defect made."]}, {"charges": "0/−1", "above_valence_edge_in_hse06_ev": 3.5, "below_conduction_edge_in_hse06_ev": 1.12, "above_valence_edge_in_r2scan_ev": 2.74, "notes_on_hse06": ["Here a carrier lies mainly on the film's atoms beyond the defect's first neighbours at charge −1, in a trap that the film has anyway or that the defect made."]}, {"charges": "+2/0", "above_valence_edge_in_hse06_ev": 3.27, "below_conduction_edge_in_hse06_ev": 1.35, "above_valence_edge_in_r2scan_ev": 2.54}], "vertical_levels": [{"from_charge": "0", "to_charge": "+1", "above_valence_edge_in_hse06_ev": 0.08, "below_conduction_edge_in_hse06_ev": 4.55}], "states_in_hse06": [{"charge": "+2", "unpaired_electrons": 0, "lowest_of_the_charges_tried_at_fermi_levels": "below 3.27 eV", "formation_energy_in_r2scan_ev": -1.61, "correction_included_in_hse06_ev": 0.0, "bonds_of_the_added_P": "O at 1.54, O at 1.54, O at 1.55, O at 1.56 Å", "unpaired_electrons_tried_in_either_method": [0], "starts": {"HSE06": 2, "r²SCAN": 11}, "largest_force_ev_per_angstrom": 0.023, "relaxed_positions_of_atoms_that_moved_over_0.15_angstrom": {"La2": [3.33, 5.81, 3.99], "La3": [11.0, 0.63, 9.11], "La4": [10.46, 8.63, 2.74], "La6": [8.24, 4.25, 10.87], "La7": [2.39, -0.06, 11.75], "La12": [10.25, 4.44, 8.0], "La14": [5.44, 11.38, 13.23], "La18": [8.47, 11.23, 5.04], "La19": [4.49, 0.24, 8.11], "La21": [10.59, 9.99, 7.54], "La22": [5.42, 2.58, 4.68], "La23": [7.53, 7.36, 9.28], "La24": [2.45, 2.64, 2.37], "La25": [2.41, 9.65, 0.15], "La26": [1.7, 9.34, 3.96], "La28": [4.34, 2.96, 10.85], "La29": [0.87, 7.02, 7.14], "La32": [0.79, 3.33, 10.08], "La34": [8.77, 2.79, 4.58], "La35": [11.38, 5.47, 4.61], "La40": [2.44, 10.17, 7.88], "O42": [1.55, 4.74, 2.8], "O44": [7.41, 0.8, 4.57], "O45": [3.34, 7.04, 1.88], "O47": [0.49, 7.44, 3.44], "O49": [9.78, 9.43, 0.1], "O50": [1.61, 5.33, 5.7], "O54": [6.32, 2.57, 9.26], "O55": [10.51, 3.47, 5.94], "O58": [7.37, 2.73, 7.0], "O61": [8.22, 9.31, 7.78], "O67": [8.35, 3.52, 0.45], "O69": [8.13, 5.11, 8.65], "O70": [12.34, 11.39, 9.09], "O74": [0.99, 9.26, 6.29], "O76": [0.72, 9.65, 1.8], "O77": [10.3, 12.21, 6.48], "O79": [7.18, 3.76, 3.27], "O80": [5.18, 10.62, 8.1], "O81": [4.35, 3.93, 2.95], "O83": [7.46, 9.28, 10.62], "O85": [10.44, 6.44, 6.81], "O89": [9.52, 11.69, 9.59], "O91": [0.69, 3.89, -0.09], "O94": [0.74, 11.25, -0.7], "O96": [8.76, 2.11, 9.07], "O97": [11.23, 1.55, 11.26], "O99": [0.99, 5.59, 8.97], "O100": [10.52, 4.52, 10.47], "O101": [7.04, 0.46, 8.15], "O103": [4.5, 4.41, 5.84], "O104": [12.13, 2.56, 8.32], "P105": [7.4, 1.95, 8.33]}}, {"charge": "+1", "unpaired_electrons": 1, "carriers": "some trapped elsewhere in the film", "formation_energy_in_r2scan_ev": 1.52, "correction_included_in_hse06_ev": -0.05, "bonds_of_the_added_P": "O at 1.54, O at 1.55, O at 1.55, O at 1.56 Å", "atoms_with_most_spin": [{"atom": "La33", "spin": 0.22, "from_the_added_atom_angstrom": 4.0, "bonds": "O at 2.21, O at 2.32, O at 2.34, O at 2.45, O at 2.88 Å"}, {"atom": "La15", "spin": 0.19, "from_the_added_atom_angstrom": 4.0, "bonds": "O at 2.32, O at 2.34, O at 2.37, O at 2.39, O at 2.56, O at 3.12 Å"}], "other_minima": [{"uncorrected_energy_over_this_in_hse06_ev": 0.05, "unpaired_electrons": 1}, {"uncorrected_energy_over_this_in_hse06_ev": 1.23, "unpaired_electrons": 1, "carriers": "on or beside the defect"}], "unpaired_electrons_tried_in_either_method": [1], "starts": {"HSE06": 4, "r²SCAN": 24}, "largest_force_ev_per_angstrom": 0.025, "relaxed_positions_of_atoms_that_moved_over_0.15_angstrom": {"La2": [3.32, 5.81, 3.98], "La3": [10.95, 0.63, 9.14], "La4": [10.48, 8.63, 2.74], "La6": [8.27, 4.23, 10.84], "La7": [2.42, -0.06, 11.76], "La12": [10.22, 4.41, 7.96], "La14": [5.47, 11.42, 13.25], "La15": [8.8, 0.79, 11.8], "La17": [10.77, 2.72, 1.29], "La18": [8.48, 11.24, 5.08], "La19": [4.51, 0.27, 8.16], "La20": [3.07, -0.13, 4.76], "La21": [10.59, 9.99, 7.57], "La22": [5.43, 2.57, 4.69], "La23": [7.54, 7.37, 9.27], "La24": [2.43, 2.63, 2.39], "La25": [2.43, 9.65, 0.17], "La26": [1.7, 9.35, 3.97], "La29": [0.87, 7.02, 7.13], "La32": [0.81, 3.32, 10.04], "La34": [8.77, 2.81, 4.54], "La35": [11.38, 5.46, 4.59], "La40": [2.43, 10.18, 7.89], "O42": [1.54, 4.74, 2.79], "O44": [7.4, 0.82, 4.57], "O45": [3.35, 7.03, 1.86], "O46": [4.33, 1.09, 3.14], "O47": [0.51, 7.45, 3.47], "O49": [9.78, 9.42, 0.1], "O50": [1.61, 5.32, 5.69], "O51": [6.71, 0.9, 1.0], "O54": [6.25, 2.6, 9.05], "O55": [10.52, 3.47, 5.89], "O57": [0.87, 1.19, 1.33], "O58": [7.43, 2.8, 6.88], "O61": [8.26, 9.29, 7.77], "O62": [3.36, 11.34, 6.15], "O67": [8.35, 3.55, 0.43], "O68": [10.1, 4.13, 3.0], "O69": [8.12, 5.13, 8.64], "O70": [12.34, 11.39, 9.1], "O72": [3.62, 2.17, 0.33], "O74": [0.99, 9.26, 6.3], "O76": [0.74, 9.65, 1.82], "O77": [10.29, 12.2, 6.48], "O79": [7.17, 3.82, 3.27], "O80": [5.15, 10.61, 8.11], "O81": [4.33, 3.93, 2.97], "O83": [7.46, 9.3, 10.63], "O85": [10.44, 6.42, 6.8], "O89": [9.52, 11.68, 9.6], "O91": [0.62, 3.93, -0.13], "O92": [3.64, 4.12, 8.73], "O94": [0.75, 11.25, -0.7], "O96": [8.73, 2.13, 8.98], "O97": [11.17, 1.58, 11.24], "O99": [1.01, 5.58, 8.96], "O100": [10.53, 4.53, 10.42], "O101": [7.06, 0.49, 7.93], "O103": [4.49, 4.41, 5.83], "O104": [12.09, 2.54, 8.29], "P105": [7.4, 1.97, 8.19]}}, {"charge": "0", "unpaired_electrons": 0, "carriers": "on or beside the defect", "lowest_of_the_charges_tried_at_fermi_levels": "above 3.27 eV and below 3.50 eV", "formation_energy_in_r2scan_ev": 3.47, "bonds_of_the_added_P": "O at 1.59, O at 1.60, O at 1.63, La at 3.32 Å", "other_minima": [{"uncorrected_energy_over_this_in_hse06_ev": 0.24, "unpaired_electrons": 0}, {"uncorrected_energy_over_this_in_hse06_ev": 0.3, "unpaired_electrons": 0}, {"uncorrected_energy_over_this_in_hse06_ev": 1.72, "unpaired_electrons": 0, "carriers": "some trapped elsewhere in the film"}], "unpaired_electrons_tried_in_either_method": [0, 2], "starts": {"HSE06": 4, "r²SCAN": 39}, "largest_force_ev_per_angstrom": 0.048, "relaxed_positions_of_atoms_that_moved_over_0.15_angstrom": {"La1": [5.02, 6.98, -0.09], "La2": [3.42, 5.68, 3.99], "La3": [10.71, 0.81, 9.2], "La4": [10.43, 8.69, 2.72], "La5": [2.53, 3.41, 6.68], "La6": [8.15, 4.16, 10.76], "La7": [2.36, 0.11, 11.56], "La8": [8.29, 5.61, 2.15], "La9": [11.63, 1.11, 5.97], "La10": [10.93, 10.0, 10.83], "La11": [7.9, 8.96, 0.21], "La12": [10.26, 4.48, 7.9], "La13": [5.84, 5.01, 7.73], "La14": [5.32, 11.1, 13.49], "La15": [8.77, 0.75, 12.14], "La16": [5.73, 2.98, 1.44], "La17": [10.84, 3.13, 1.02], "La18": [7.73, 11.38, 5.37], "La19": [4.49, 0.16, 8.37], "La20": [3.07, -0.27, 5.02], "La21": [10.83, 10.26, 6.71], "La22": [5.47, 2.43, 4.81], "La23": [7.7, 7.48, 9.34], "La24": [2.43, 2.4, 2.48], "La25": [2.17, 9.81, -0.37], "La26": [1.97, 9.13, 3.5], "La27": [8.32, 12.19, 2.02], "La28": [4.44, 3.18, 10.83], "La29": [0.89, 7.17, 6.93], "La30": [11.25, 6.24, 11.35], "La32": [1.08, 3.26, 9.78], "La33": [7.87, 10.93, 8.84], "La34": [8.88, 2.59, 4.41], "La35": [11.38, 5.4, 4.5], "La36": [4.92, 8.96, 6.53], "La37": [3.09, 6.42, 9.62], "La38": [1.55, 6.21, 0.91], "La39": [11.87, 12.19, 1.99], "La40": [2.05, 10.38, 8.08], "La41": [5.42, 8.79, 2.96], "O42": [1.55, 4.58, 2.61], "O43": [10.17, 0.63, 4.14], "O44": [7.23, 0.65, 4.61], "O45": [3.5, 7.07, 1.97], "O46": [4.28, 0.92, 3.3], "O47": [0.49, 7.26, 2.91], "O48": [9.51, 9.77, 4.73], "O49": [9.46, 8.62, -1.67], "O50": [1.65, 5.33, 5.54], "O51": [6.64, 0.68, 1.11], "O52": [1.58, 7.15, 11.39], "O53": [2.98, 8.19, 7.97], "O54": [6.35, 2.92, 9.27], "O55": [10.46, 3.36, 5.82], "O56": [3.91, 10.59, 2.98], "O57": [0.66, 1.51, 1.22], "O58": [7.2, 2.86, 6.9], "O59": [11.76, 9.37, 8.73], "O61": [8.73, 9.2, 7.69], "O62": [3.58, 11.13, 6.4], "O63": [6.23, 3.91, 12.23], "O64": [1.78, 1.95, 4.82], "O65": [9.66, 7.27, 1.03], "O66": [4.07, 1.46, 6.47], "O67": [8.44, 3.59, 0.34], "O68": [10.05, 4.11, 2.98], "O69": [8.18, 5.28, 8.6], "O70": [12.23, 12.14, 7.32], "O71": [6.64, 9.25, 4.92], "O72": [3.66, 2.33, 0.28], "O73": [3.1, 11.32, 12.81], "O74": [1.0, 9.04, 5.52], "O75": [3.6, 5.13, 11.63], "O76": [0.77, 9.75, 1.5], "O77": [9.3, 12.05, 6.96], "O78": [3.91, 7.97, 4.69], "O79": [7.13, 3.66, 3.32], "O80": [3.73, 11.48, 9.34], "O81": [4.31, 3.73, 3.05], "O82": [9.28, 6.77, 3.87], "O83": [7.64, 9.5, 10.6], "O84": [1.07, 11.81, 3.62], "O85": [10.55, 6.48, 6.62], "O86": [9.6, 0.84, 1.26], "O87": [6.77, 10.5, 1.81], "O88": [7.79, 6.32, 11.41], "O89": [9.74, 11.86, 9.94], "O90": [4.38, 9.34, 0.13], "O91": [0.22, 4.76, -0.49], "O92": [3.58, 4.32, 8.68], "O93": [6.48, 7.19, 7.06], "O94": [0.8, 11.22, -1.84], "O95": [9.69, 10.46, 1.09], "O96": [8.68, 2.23, 8.89], "O97": [11.79, 1.48, 11.2], "O98": [2.97, 1.67, 9.84], "O99": [0.9, 5.62, 8.75], "O100": [10.45, 4.27, 10.27], "O101": [6.13, -1.52, 7.82], "O102": [5.48, 6.38, 9.73], "O103": [4.52, 4.4, 5.83], "O104": [12.03, 2.63, 8.18], "P105": [7.23, 2.02, 8.25]}}, {"charge": "−1", "unpaired_electrons": 1, "carriers": "some trapped elsewhere in the film", "lowest_of_the_charges_tried_at_fermi_levels": "above 3.50 eV", "formation_energy_in_r2scan_ev": 6.21, "correction_included_in_hse06_ev": 0.15, "bonds_of_the_added_P": "O at 1.60, O at 1.61, O at 1.63, La at 3.39 Å", "atoms_with_most_spin": [{"atom": "La15", "spin": 0.2, "from_the_added_atom_angstrom": 4.6, "bonds": "O at 2.19, O at 2.25, O at 2.29, O at 2.33 Å"}, {"atom": "La33", "spin": 0.17, "from_the_added_atom_angstrom": 4.1, "bonds": "O at 2.28, O at 2.31, O at 2.32, O at 2.38, O at 2.62 Å"}, {"atom": "La19", "spin": 0.11, "from_the_added_atom_angstrom": 3.4, "bonds": "O at 2.26, O at 2.37, O at 2.40, O at 2.42, O at 2.58, P at 3.39 Å"}], "other_minima": [{"uncorrected_energy_over_this_in_hse06_ev": 0.85, "unpaired_electrons": 1, "carriers": "on or beside the defect"}], "unpaired_electrons_tried_in_either_method": [1], "starts": {"HSE06": 3, "r²SCAN": 40}, "largest_force_ev_per_angstrom": 0.01, "relaxed_positions_of_atoms_that_moved_over_0.15_angstrom": {"La1": [5.05, 6.95, -0.1], "La2": [3.4, 5.7, 3.98], "La3": [10.65, 0.85, 9.23], "La4": [10.45, 8.69, 2.74], "La5": [2.54, 3.42, 6.68], "La6": [8.16, 4.11, 10.71], "La7": [2.37, 0.12, 11.57], "La8": [8.3, 5.6, 2.14], "La9": [11.65, 1.12, 6.01], "La10": [10.94, 10.01, 10.87], "La11": [7.91, 8.95, 0.24], "La12": [10.28, 4.49, 7.89], "La13": [5.84, 5.07, 7.69], "La14": [5.35, 11.1, 13.5], "La15": [8.68, 0.68, 12.22], "La16": [5.7, 2.98, 1.41], "La17": [10.81, 3.1, 0.99], "La18": [7.71, 11.42, 5.44], "La19": [4.53, 0.18, 8.42], "La20": [3.11, -0.23, 5.03], "La21": [10.78, 10.26, 6.78], "La22": [5.48, 2.47, 4.8], "La23": [7.74, 7.49, 9.36], "La24": [2.42, 2.41, 2.48], "La25": [2.17, 9.82, -0.33], "La26": [1.95, 9.2, 3.56], "La27": [8.33, 12.16, 2.11], "La28": [4.52, 3.14, 10.78], "La29": [0.9, 7.18, 6.94], "La30": [11.25, 6.22, 11.36], "La31": [8.42, 7.8, 5.78], "La32": [1.11, 3.25, 9.79], "La33": [7.83, 10.96, 8.93], "La34": [8.88, 2.61, 4.42], "La35": [11.38, 5.42, 4.5], "La36": [4.91, 8.99, 6.54], "La38": [1.58, 6.19, 0.9], "La39": [11.85, 12.21, 2.01], "La40": [2.03, 10.41, 8.05], "La41": [5.4, 8.79, 2.95], "O42": [1.55, 4.59, 2.64], "O43": [10.18, 0.63, 4.21], "O44": [7.23, 0.66, 4.67], "O45": [3.55, 7.01, 1.94], "O46": [4.27, 0.94, 3.3], "O47": [0.53, 7.29, 2.93], "O48": [9.51, 9.78, 4.75], "O49": [9.48, 8.61, -1.65], "O50": [1.63, 5.35, 5.56], "O51": [6.66, 0.66, 1.31], "O52": [1.59, 7.14, 11.42], "O53": [2.98, 8.19, 7.97], "O54": [6.38, 3.03, 9.08], "O55": [10.5, 3.38, 5.8], "O56": [3.91, 10.6, 2.99], "O57": [0.65, 1.51, 1.24], "O58": [7.25, 3.05, 6.72], "O59": [11.75, 9.37, 8.77], "O61": [8.72, 9.19, 7.71], "O62": [3.58, 11.14, 6.39], "O63": [6.25, 3.94, 12.23], "O64": [1.79, 1.96, 4.85], "O65": [9.69, 7.26, 1.05], "O66": [4.1, 1.49, 6.49], "O67": [8.44, 3.54, 0.3], "O68": [10.05, 4.11, 2.97], "O69": [8.22, 5.33, 8.59], "O70": [12.17, 12.17, 7.37], "O71": [6.62, 9.28, 4.93], "O72": [3.58, 2.41, 0.32], "O73": [3.13, 11.34, 12.81], "O74": [1.0, 9.09, 5.58], "O75": [3.62, 5.09, 11.61], "O76": [0.76, 9.78, 1.53], "O77": [9.27, 12.05, 7.04], "O78": [3.88, 8.0, 4.68], "O79": [7.14, 3.66, 3.28], "O80": [3.64, 11.49, 9.3], "O81": [4.31, 3.75, 3.05], "O82": [9.28, 6.77, 3.87], "O83": [7.66, 9.49, 10.67], "O84": [1.1, 11.82, 3.65], "O85": [10.56, 6.5, 6.61], "O86": [9.61, 0.78, 1.34], "O87": [6.77, 10.47, 1.83], "O88": [7.84, 6.28, 11.41], "O89": [9.76, 11.86, 9.99], "O90": [4.37, 9.33, 0.16], "O91": [0.21, 4.75, -0.48], "O92": [3.59, 4.34, 8.67], "O93": [6.48, 7.23, 7.05], "O94": [0.79, 11.22, -1.78], "O95": [9.69, 10.42, 1.12], "O96": [8.73, 2.35, 8.66], "O97": [11.85, 1.47, 11.21], "O98": [3.0, 1.69, 9.84], "O99": [0.9, 5.63, 8.77], "O100": [10.46, 4.23, 10.27], "O101": [6.12, -1.53, 7.87], "O102": [5.49, 6.42, 9.73], "O103": [4.51, 4.44, 5.81], "O104": [12.05, 2.64, 8.19], "P105": [7.27, 2.14, 8.05]}}]}